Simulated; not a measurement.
{"formula": "SrB2O4", "space_group": "Cccm", "property": "orbital make-up of the electronic states", "method": {"name": "r²SCAN, with Löwdin's projections of the states", "program": "our DFT code", "known_error": "In our tests on 61 crystals, our DFT code and VASP agreed within 0.05 eV on a centre and 1 point on a share nine times in ten, but another choice of orbitals often changes a share by 10 to 60% of itself, and typically moves a centre by 0.1 eV, or by 0.3 for an early metal's d and 0.7 for a metal's p."}, "notes": ["Our DFT code projects the states on free atoms' orbitals, made orthogonal by Löwdin's method, and our own script averages over energy, so counts and shares are approximate.", "A shell's centre is the mean energy of the middle 80% of its filled states, over all its element's atoms, and its marks are the means around their 10% and 90% points. Its count includes its share of the bonds, so a formally empty shell has one too.", "What a shell has below the lowest energy that is counted, as in the 2s bands of N, O and F, is left out, so its count can be short.", "Energies are from the valence-band top, and states are counted down to −12 eV. A shell may have gaps between its marks, so its centre is a mean and needn't be a level. Weight in a distant band can pull a mark far out, and the centre too.", "The shares of the highest filled and the lowest empty state are means over any states that are degenerate with them. Those within 0.3 eV can differ, since a flatter band nearby can outweigh that state.", "The rest of the states lies in shells that aren't named, such as most elements' outer s, or in no orbital, as between the atoms. At the lowest empty state it is so large that the named shells are a poor description. Most metals' empty p shells aren't projected on, so their neighbours' counts and shares take in part of that weight.", "The empty d shell of Sr is projected on for the shares, and not for the counts.", "The d shell of Sr is wide enough to take in part of the neighbours' states, so its weight in the filled states can be too high.", "The remaining notes are on the crystal's structure and ground state.", "The gap in r²SCAN is typically 20 to 30% too narrow, by our tests."], "values": {"filled_shells": {"B 2p": {"electrons_per_atom": 1.0, "centre_eV": -4.73, "lower_mark_eV": -6.0, "upper_mark_eV": -2.1}, "O 2p": {"electrons_per_atom": 5.0, "centre_eV": -2.74, "lower_mark_eV": -6.0, "upper_mark_eV": -0.5}}, "shares_within_0.3_eV_of_the_valence_band_top_percent": {"O 2p": 96, "Sr 4d": 2, "the rest": 1}, "shares_within_0.3_eV_of_the_conduction_band_bottom_percent": {"Sr 4d": 68, "O 2p": 3, "the rest": 28}, "shares_of_the_highest_filled_state_percent": {"O 2p": 98, "the rest": 2}, "shares_of_the_lowest_empty_state_percent": {"Sr 4d": 51, "O 2p": 2, "the rest": 47}}, "structure": {"cell": {"a": 4.044, "b": 8.597, "c": 8.648}, "sites": [["Sr", "4a", 0, 0, 0.25], ["B", "8l", 0.0001, 0.2548, 0], ["O", "8k", 0.25, 0.25, 0.1256], ["O", "8l", 0.2453, 0.8763, 0]], "relaxed_in": "r²SCAN", "starting_structure": "a calculated one from the Alexandria database"}, "ground_state": {"method": "r²SCAN", "program": "our DFT code", "energy_above_hull_meV_per_atom": 97, "magnetic_order": "none"}, "notes_on_the_results": {"notes": ["The remaining notes are on the crystal's structure and ground state.", "The crystal lies 97 meV per atom above another structure of this formula, one built by analogy with a form of SrB₂S₄, in space group P2_1/c.", "Another structure of this formula, a measured one (COD 2004652) in space group Pbcn, lies 89 meV per atom below the crystal."]}, "run_times": {"this_property": ["Our DFT code, r²SCAN single point with density of states, 2 runs (14 atoms, 147 k-points, 1,575-point k-mesh for the density of states): 14 to 16 s each on 16 vCPUs (Intel Xeon).", "Of these, the runs added for the analysis of the shells (methods run: r²SCAN) used 3.7 vCPU-minutes.", "Of these, the runs added for the analysis of the band edges (methods run: r²SCAN) used 4.3 vCPU-minutes.", "A calculation may also rest on runs that weren't added for it."]}}